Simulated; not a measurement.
{"formula": "HgIn2Te4", "space_group": "I-42m", "property": "the elastic constants, and the bulk, shear and Young's moduli", "method": {"name": "small strains, starting from the crystal as relaxed in optB88-vdW", "program": "VASP 6.6.1", "run_in": "optB88-vdW", "as_run": ["VASP strained the relaxed crystal, in optB88-vdW."], "in_general": "The cell is strained slightly along each independent direction, its atoms are relaxed, and the elastic constants are read from the stresses, in the ground state's own method and magnetic order. The moduli are Hill's means for a dense polycrystal at 0 K. They say how a perfect crystal gives at first, and nothing of when it yields or breaks. Our DFT code, VASP or ABINIT gives the forces and stresses, and our own scripts fit the constants to them. Outside our DFT code they also relax the atoms, and they correct VASP's stress for its cutoff.", "caveats": ["Two orderings of Hg and In have been reported. This is the one in I-42m, and the one in I-4 is calculated apart."]}, "notes": ["VASP strained the relaxed crystal, in optB88-vdW."], "values": {"bulk_modulus_in_GPa": 27, "shear_modulus_in_GPa": 13, "Young's_modulus_in_GPa": 34}, "structure": {"cell": {"a": 6.283, "c": 12.778}, "sites": [["Hg", "2a", 0, 0, 0], ["In", "4d", 0, 0.5, 0.25], ["Te", "8i", 0.2831, 0.2831, 0.1119]], "relaxed_in": "optB88-vdW", "starting_structure": "a guess, made by ordering Hg and In as in a defect stannite, in the cell of an entry of the Crystallography Open Database"}, "notes_on_the_results": {"notes": ["Elastic constants in GPa (atoms relaxed under strains of about 1%, x along a and y in the plane of a and b): C₁₁ = 39.0, C₁₂ = 26.0, C₁₃ = 20.1, C₃₃ = 35.9, C₄₄ = 16.8, C₆₆ = 22.9.", "A polycrystal, by Hill's mean: bulk modulus 27.2 GPa, shear modulus 13.1 GPa, Young's modulus 33.9 GPa, Poisson's ratio 0.29."]}, "run_times": {"this_calculation": ["The learned potential PET-OMat, finite-difference Hessian to precondition DFT's relaxation, 4 runs (7 atoms): 10 to 11 s each on 4 vCPUs (AMD EPYC), summing to 42 s.", "VASP, optB88-vdW relaxation in a fixed cell for the elastic constants, 4 runs (7 atoms, 11×11×11 k-mesh, 3 steps): 8.1 to 25 min each on 16 vCPUs, summing to 62 min.", "Together these used 17 vCPU-hours."]}}